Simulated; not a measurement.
{"material": "amorphous SiO₂/largely crystalline HfO₂ with an oxide layer of 75% Ti and 25% Ga", "family": "dipole layers between amorphous silica and largely crystalline hafnia", "design": {"dopant": "Ga", "codopant": "Ti", "share": 75}, "added_cations_1e14_per_cm2": {"Ga": 1.81, "Ti": 5.44}, "method": "Learned potentials made this structure. NEP89 quenched the two films, and PET-MAD relaxed them, and then, with every mass set to 25 u, melted the middle of the stack at 5000 K, held it at 3200 K for 4.5 ps, cooled it to 1400 K in 9 ps and then to 100 K, and relaxed it. r²SCAN at 500 eV (PAW, Γ point, dipole correction) then relaxed it for up to 12 steps, towards 0.12 eV/Å. Atoms tagged 0 stayed where the potentials put them, and those tagged 2 moved as one body. The undoped stacks' and crystalline oxides' values were calculated beforehand in the DFT code, with the same PAW files. A threshold shift is the vacuum step of a blank, which is the same stack with a layer of HfO₂, less this stack's.", "check_against_measurements": "This method missed its check: for six elements, differences between mean shifts were 0.32 V off, where 0.25 was allowed and predicting no change gives 0.44. That supports a large change's direction, and not its size. The other quantities are unchecked. No measured shift was compared for Ga. Measured with Ti alone, in other stacks: about +0.25 V for 1 nm of its oxide (Maeng et al., Applied Physics Letters 96, 082905, 2010).", "limits": "There is no silicon channel, gate metal or fixed charge, and the layer was put at the interface by hand. The potentials have no explicit long-range electrostatics. PET-MAD's energies favour large dipoles more than r²SCAN's do, so it probably exaggerates differences between layers. The slab's free faces can set its gap. The melt's height is fixed by an assumed volume for each oxide, which the added thickness mostly repeats.", "note": "This is one small glass. Its step scatters from glass to glass by 0.6 to 1.2 V, depending on the layer, so only the mean of many is a prediction. A state's shares are as the DFT code divides it among the atoms, and another division would give other shares.", "zero_of_the_shifts": "The blank only adds HfO₂ to HfO₂, which should shift nothing, yet its vacuum step lies 0.26 ± 0.05 V from that of the stack with no layer, for an unknown cause. So the zero of these shifts is unsure by about that much, and those from the blank were mostly more negative than the measured ones.", "threshold_shift_of_all_cells_V": {"mean": 0.003, "standard_error": 0.065, "cells": 126, "mean_from_the_stack_with_no_layer": 0.259}, "r2SCAN": {"vacuum_step_hafnia_less_silica_eV": -2.538, "slab_gap_eV": 2.886, "highest_filled_state_shares": {"Si": 0.03, "O": 0.95, "Hf": 0.0, "Ti": 0.01, "Ga": 0.01}, "lowest_empty_state_shares": {"Si": 0.0, "O": 0.19, "Hf": 0.01, "Ti": 0.79, "Ga": 0.01}, "threshold_shift_V": 0.234, "largest_force_left_eV_per_angstrom": 0.112, "dopants": {"Ga": {"effective_coordination_number": 3.88, "oxygen_bond_angstrom": 1.846, "share_of_its_oxygens_on_Si": 0.62, "share_of_its_oxygens_on_Hf": 0.25}, "Ti": {"effective_coordination_number": 4.44, "oxygen_bond_angstrom": 1.887, "share_of_its_oxygens_on_Si": 0.41, "share_of_its_oxygens_on_Hf": 0.45}}, "Si_O_Si_bridges": 41, "oxygens_on_one_Si": 14, "O_O_bonds": 0}, "structure_from_the_learned_potentials": {"cell_angstrom": [10.5, 10.5, 29.0], "elements": "Si O Si Si Si O O Si O O Si O O O O O Si O Si O O O O Si O Si Si O O O O Si O O O Si Si Si O O O Si Si Si Si O Si O O O O O O Si O O Si O O O O O O O O O Si O O Si O O Hf Hf O O O O Hf O Hf O O O O O O O Hf O O O O Hf Hf O O O Hf Hf O O Hf Hf O O O Hf O O O O O O O Hf Hf O Hf O O O O O O O O Hf O Hf O Hf Hf O O Hf O Hf O Hf O Hf Hf O O Ti O O O O O O Ti Ti O O O Ga O O O Ga O Ti O Ti Ti", "tags": "00010100000110000111010101100011010000111011011010101100001101001110101121222121112211121121222212212221221122112221221111221112121121122122111111111111111111111111111", "positions_angstrom": [[4.517, 4.554, 6.278], [3.075, 4.313, 6.971], [4.161, 9.939, 6.295], [5.998, 9.143, 12.016], [8.043, 7.101, 6.361], [4.142, 0.794, 10.358], [4.951, 3.144, 5.622], [3.866, 0.668, 8.776], [1.1, 3.578, 8.638], [8.564, 9.489, 8.727], [5.426, 1.963, 6.639], [7.114, 9.328, 13.181], [9.16, 9.009, 15.053], [9.339, 2.092, 8.366], [1.422, 2.11, 6.531], [8.844, 5.83, 5.764], [1.598, 0.598, 7.112], [2.378, 9.669, 11.386], [2.442, 2.424, 13.806], [6.496, 9.611, 10.526], [9.036, 8.365, 6.423], [0.873, 2.549, 14.242], [6.899, 2.22, 7.204], [0.769, 9.638, 11.514], [2.257, 0.732, 8.59], [5.578, 6.06, 11.396], [8.056, 9.908, 10.215], [7.51, 6.721, 7.858], [4.508, 1.939, 7.992], [8.569, 0.456, 6.47], [0.232, 0.527, 10.82], [9.561, 1.626, 11.152], [5.689, 4.797, 7.385], [4.729, 10.01, 12.535], [2.621, 10.382, 6.076], [6.006, 6.187, 8.157], [9.541, 4.578, 6.48], [8.461, 1.982, 6.985], [5.688, 7.598, 11.851], [5.724, 6.01, 9.75], [8.864, 9.086, 11.37], [9.264, 9.726, 7.259], [2.753, 5.307, 12.74], [3.864, 8.507, 15.091], [1.624, 3.633, 7.085], [1.635, 5.025, 17.329], [9.763, 2.743, 13.993], [5.227, 0.574, 5.824], [6.674, 5.152, 12.145], [0.638, 4.596, 6.221], [9.351, 6.128, 11.47], [5.017, 7.252, 7.436], [9.34, 1.833, 12.722], [3.505, 0.232, 11.748], [9.304, 4.631, 8.113], [4.519, 5.859, 5.287], [5.155, 7.275, 5.81], [0.322, 10.137, 7.304], [7.054, 8.093, 16.514], [2.779, 1.248, 12.75], [6.736, 7.377, 5.426], [1.776, 7.76, 18.11], [4.384, 8.617, 5.389], [4.37, 9.854, 7.935], [8.219, 0.997, 10.507], [9.851, 3.141, 10.571], [0.258, 6.821, 11.827], [8.979, 3.137, 5.963], [5.292, 7.214, 18.073], [10.008, 3.449, 8.998], [2.488, 5.864, 14.281], [0.603, 8.123, 10.899], [3.689, 2.912, 22.193], [1.858, 6.563, 19.672], [8.932, 1.501, 21.707], [3.691, 1.539, 23.667], [1.942, 4.029, 21.89], [4.343, 1.922, 17.59], [0.19, 2.915, 22.188], [7.243, 2.78, 20.033], [5.591, 1.596, 19.307], [8.515, 0.037, 17.605], [5.437, 1.501, 21.707], [3.687, 6.799, 23.638], [2.825, 3.725, 12.952], [0.166, 7.956, 20.051], [7.211, 0.254, 19.755], [1.944, 9.286, 21.879], [5.252, 6.028, 19.699], [7.253, 5.506, 19.639], [7.189, 4.36, 23.711], [1.767, 2.669, 18.082], [3.686, 4.357, 23.713], [0.192, 8.169, 22.159], [5.437, 5.508, 23.276], [8.938, 4.027, 21.896], [2.392, 10.191, 18.699], [3.695, 9.595, 23.697], [8.942, 0.245, 23.285], [0.332, 9.22, 18.12], [5.437, 4.027, 21.901], [0.191, 4.36, 23.706], [7.192, 8.166, 22.163], [3.541, 3.799, 17.823], [0.188, 6.799, 23.631], [5.435, 6.754, 21.685], [3.703, 2.325, 20.018], [9.008, 6.648, 19.524], [5.446, 9.284, 21.882], [1.942, 6.759, 21.681], [0.432, 7.132, 15.78], [4.139, 5.11, 16.412], [7.186, 1.541, 23.668], [0.194, 9.597, 23.697], [0.191, 1.54, 23.658], [8.846, 1.38, 19.538], [3.693, 8.167, 22.16], [7.186, 6.8, 23.639], [7.412, 4.132, 18.1], [3.685, 7.788, 19.991], [6.796, 2.195, 17.599], [6.327, 0.79, 15.478], [8.933, 6.756, 21.681], [7.196, 9.596, 23.702], [0.234, 5.372, 19.845], [3.337, 5.191, 19.451], [0.84, 9.736, 16.265], [1.941, 5.508, 23.269], [9.144, 5.308, 17.898], [7.187, 2.913, 22.194], [0.176, 2.683, 20.086], [7.123, 9.151, 18.382], [8.939, 5.507, 23.272], [0.035, 0.231, 19.428], [7.362, 8.007, 19.978], [5.444, 0.245, 23.286], [1.945, 1.503, 21.705], [0.178, 3.967, 18.4], [8.942, 9.284, 21.88], [1.945, 0.245, 23.283], [5.119, 7.562, 14.718], [1.861, 1.389, 19.608], [3.689, 8.801, 18.1], [4.086, 5.669, 11.915], [9.149, 8.007, 17.938], [5.439, 6.438, 16.253], [5.256, 10.034, 18.538], [9.296, 4.264, 13.816], [6.843, 5.337, 16.491], [1.497, 5.783, 11.844], [2.545, 8.702, 14.199], [10.493, 7.436, 13.323], [0.744, 8.832, 14.672], [1.994, 6.249, 15.971], [0.208, 9.807, 13.096], [8.977, 2.108, 15.28], [8.129, 6.914, 14.122], [4.566, 1.111, 15.93], [9.119, 2.765, 18.024], [4.081, 9.8, 16.084], [3.354, 2.201, 15.122], [8.328, 5.434, 12.823], [5.392, 4.167, 18.693], [8.589, 7.459, 15.84], [3.368, 7.543, 16.377], [7.797, 1.26, 16.335], [8.786, 8.638, 13.183]]}, "structure_after_r2SCAN": {"cell_angstrom": [10.5, 10.5, 29.0], "elements": "Si O Si Si Si O O Si O O Si O O O O O Si O Si O O O O Si O Si Si O O O O Si O O O Si Si Si O O O Si Si Si Si O Si O O O O O O Si O O Si O O O O O O O O O Si O O Si O O Hf Hf O O O O Hf O Hf O O O O O O O Hf O O O O Hf Hf O O O Hf Hf O O Hf Hf O O O Hf O O O O O O O Hf Hf O Hf O O O O O O O O Hf O Hf O Hf Hf O O Hf O Hf O Hf O Hf Hf O O Ti O O O O O O Ti Ti O O O Ga O O O Ga O Ti O Ti Ti", "tags": "00010100000110000111010101100011010000111011011010101100001101001110101121222121112211121121222212212221221122112221221111221112121121122122111111111111111111111111111", "positions_angstrom": [[4.517, 4.554, 6.278], [3.075, 4.313, 6.971], [4.161, 9.939, 6.295], [6.157, 9.012, 11.987], [8.043, 7.101, 6.361], [4.241, 0.774, 10.355], [4.951, 3.144, 5.622], [3.866, 0.668, 8.776], [1.1, 3.578, 8.638], [8.564, 9.489, 8.727], [5.426, 1.963, 6.639], [7.262, 9.366, 13.123], [9.38, 8.838, 14.847], [9.339, 2.092, 8.366], [1.422, 2.11, 6.531], [8.844, 5.83, 5.764], [1.598, 0.598, 7.112], [2.423, 9.774, 11.337], [2.668, 2.517, 13.667], [6.5, 9.59, 10.504], [9.036, 8.365, 6.423], [1.12, 2.468, 14.151], [6.899, 2.22, 7.204], [0.823, 9.67, 11.304], [2.257, 0.732, 8.59], [5.856, 5.927, 11.342], [8.061, 9.882, 10.194], [7.51, 6.721, 7.858], [4.508, 1.939, 7.992], [8.569, 0.456, 6.47], [0.25, 0.539, 10.63], [9.593, 1.602, 11.082], [5.689, 4.797, 7.385], [4.758, 9.697, 12.491], [2.621, 10.382, 6.076], [6.006, 6.187, 8.157], [9.541, 4.578, 6.48], [8.461, 1.982, 6.985], [6.156, 7.439, 11.795], [5.755, 5.948, 9.723], [8.904, 8.953, 11.228], [9.264, 9.726, 7.259], [2.935, 5.291, 12.516], [4.1, 8.607, 14.665], [1.624, 3.633, 7.085], [1.983, 5.078, 16.966], [10.044, 2.766, 13.825], [5.227, 0.574, 5.824], [7.007, 4.969, 11.923], [0.638, 4.596, 6.221], [9.689, 6.012, 11.125], [5.017, 7.252, 7.436], [9.538, 1.757, 12.675], [3.661, 0.169, 11.739], [9.304, 4.631, 8.113], [4.519, 5.859, 5.287], [5.155, 7.275, 5.81], [0.322, 10.137, 7.304], [7.328, 8.051, 16.177], [3.209, 1.193, 12.897], [6.736, 7.377, 5.426], [2.089, 7.72, 17.66], [4.384, 8.617, 5.389], [4.37, 9.854, 7.935], [8.214, 0.956, 10.563], [9.829, 3.14, 10.568], [0.5, 6.853, 11.519], [8.979, 3.137, 5.963], [5.607, 7.256, 17.715], [10.008, 3.449, 8.998], [2.652, 5.765, 14.067], [0.719, 8.197, 10.61], [4.006, 2.892, 21.78], [2.193, 6.544, 19.25], [9.25, 1.481, 21.295], [4.008, 1.52, 23.255], [2.259, 4.01, 21.478], [4.634, 1.916, 17.242], [0.507, 2.895, 21.776], [7.515, 2.771, 19.652], [5.892, 1.599, 18.927], [8.716, 0.077, 17.177], [5.755, 1.481, 21.294], [4.004, 6.779, 23.226], [2.789, 3.686, 12.575], [0.51, 7.959, 19.642], [7.519, 0.242, 19.383], [2.261, 9.266, 21.466], [5.574, 6.012, 19.271], [7.588, 5.494, 19.183], [7.507, 4.34, 23.299], [2.08, 2.707, 17.673], [4.003, 4.337, 23.301], [0.51, 8.15, 21.747], [5.755, 5.488, 22.864], [9.255, 4.007, 21.484], [2.672, 10.171, 18.335], [4.013, 9.576, 23.285], [9.26, 0.225, 22.872], [0.649, 9.218, 17.754], [5.755, 4.008, 21.488], [0.509, 4.34, 23.293], [7.51, 8.146, 21.751], [3.867, 3.819, 17.298], [0.506, 6.78, 23.218], [5.752, 6.735, 21.272], [4.015, 2.32, 19.644], [9.319, 6.662, 19.122], [5.764, 9.264, 21.469], [2.259, 6.739, 21.268], [0.6, 7.096, 15.517], [4.541, 5.223, 16.022], [7.504, 1.522, 23.256], [0.511, 9.577, 23.285], [0.509, 1.521, 23.246], [9.123, 1.409, 19.134], [4.011, 8.147, 21.748], [7.504, 6.78, 23.227], [7.722, 4.186, 17.61], [3.966, 7.8, 19.588], [7.093, 2.213, 17.221], [6.498, 0.962, 14.977], [9.251, 6.736, 21.269], [7.513, 9.576, 23.29], [0.538, 5.385, 19.437], [3.671, 5.187, 19.013], [1.09, 9.759, 15.918], [2.258, 5.488, 22.857], [9.484, 5.421, 17.408], [7.504, 2.893, 21.782], [0.518, 2.7, 19.683], [7.438, 9.156, 18.002], [9.256, 5.487, 22.859], [0.316, 0.281, 18.971], [7.662, 7.989, 19.6], [5.762, 0.225, 22.873], [2.263, 1.483, 21.293], [0.501, 3.995, 17.998], [9.259, 9.265, 21.467], [2.262, 0.226, 22.87], [5.382, 7.669, 14.32], [2.178, 1.416, 19.184], [4.011, 8.828, 17.723], [4.415, 5.578, 11.988], [9.412, 8.072, 17.612], [5.769, 6.569, 15.83], [5.569, 10.061, 18.092], [9.725, 4.298, 13.533], [7.247, 5.46, 16.04], [1.86, 5.963, 11.527], [2.674, 8.55, 13.921], [10.697, 7.398, 13.024], [0.879, 8.8, 14.369], [2.244, 6.398, 15.697], [0.258, 9.798, 12.88], [9.195, 2.312, 15.138], [8.362, 6.808, 13.828], [4.778, 1.225, 15.532], [9.393, 2.879, 17.733], [4.264, 9.94, 15.606], [3.634, 2.606, 14.99], [8.678, 5.35, 12.493], [5.716, 4.186, 18.217], [8.836, 7.204, 15.614], [3.751, 7.637, 16.013], [7.964, 1.268, 15.915], [8.886, 8.549, 13.035]]}, "run_times": ["melt and quench of 2 cells with the learned potential PET-MAD, 64 runs (167 atoms): 2,525 to 5,817 s each on 4 vCPUs (AMD EPYC, Intel Xeon).", "r²SCAN relaxation, 128 runs (167 atoms): 104 to 1,191 s each on 16 vCPUs (AMD EPYC, Intel Xeon).", "HSE06 single point, 4 runs (167 atoms): 773 to 1,158 s each on 16 vCPUs (Intel Xeon)."]}